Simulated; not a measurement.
{"formula": "CuAu6Ga", "space_group": "I4/mmm", "property": "plasma frequency and Fermi velocity", "method": {"name": "r²SCAN", "program": "The DFT code and BoltzTraP2 26.3.1", "known_error": "In our tests on 28 metals, its plasma frequencies missed the measured ones by 13% in the median and were mostly too high, most of all in the magnets Fe and FeSn, at 1.7 and 2.6 times the measured."}, "notes": ["BoltzTraP2 interpolated the bands from 2397 irreducible k-points. The sums over the Fermi surface are at 300 K, without spin–orbit coupling. The plasma frequency is Drude's, unscreened. All electrons are taken to have one mean free path λ, which isn't calculated. Correlations that make electrons heavier are left out."], "values": {"plasma_frequency_eV": 7.44, "rms_fermi_velocity_1e5_m_per_s": 11.6, "resistivity_times_mean_free_path_1e-16_ohm_m2": 10.7, "lowest_plasma_frequency_eV": 6.5, "highest_plasma_frequency_eV": 7.87, "resistivity_times_mean_free_path_along_best_axis_1e-16_ohm_m2": 9.51, "resistivity_times_mean_free_path_along_worst_axis_1e-16_ohm_m2": 14.0}, "structure": {"cell": {"a": 4.112, "c": 15.594}, "sites": [["Cu", "2a", 0, 0, 0], ["Au", "4e", 0, 0, 0.2482], ["Au", "8g", 0, 0.5, 0.1134], ["Ga", "2b", 0, 0, 0.5]], "relaxed_in": "r²SCAN", "starting_structure": "a calculated one from the Alexandria database"}, "ground_state": {"method": "r²SCAN", "program": "dft", "energy_above_hull_meV_per_atom": 19, "magnetic_order": "none"}, "notes_on_the_results": {"notes": ["The plasma frequency is 7.87 eV in the ab plane and 6.50 along c, with a root mean square of 7.44. On their own k-mesh, these sums have 0.26 states per eV and atom at the Fermi level.", "The resistivity times λ is 9.51 × 10⁻¹⁶ Ω m² in the ab plane and 14.0 along c, with a harmonic mean of 10.7."]}, "run_times": {"this_property": ["r²SCAN single point with band energies, 2 runs (8 atoms, 400 k-points): 15 s (bands at 60 k-points) and 26 s (bands at 161 k-points) on 4 vCPUs (AMD EPYC).", "r²SCAN single point with band energies, 8 runs (8 atoms, 400 k-points): from 11 s (bands at 320 k-points) to 28 s (bands at 1,198 k-points) on 16 vCPUs, summing to 2.5 min.", "BoltzTraP2, band interpolation and Boltzmann transport, 5 runs (8 atoms, 5 bands): from 9 s (60 irreducible k-points) to 50 s (2,397 irreducible k-points) on 4 vCPUs (AMD EPYC), summing to 1.7 min.", "Together these used 49 vCPU-minutes."]}}